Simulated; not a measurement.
{"formula": "YbCoC2", "space_group": "Amm2", "property": "phonon-limited electrical resistivity", "method": {"name": "An attempt at harmonic phonons and their coupling to each spin's electrons by linear response in PBEsol, without spin–orbit coupling, and then at the Boltzmann equation with the spins held as they came out, whose result our own script scales to the converged plasma energies", "program": "dft"}, "notes": ["These numbers are for spins that are held in order, which can itself make directions differ. If the real crystal orders only below 300 K, or not at all, then at 300 K its current isn't polarised, and any disordered moments may scatter more than the phonons do.", "It's in PBEsol since we don't run r²SCAN's linear response on magnets.", "The remaining notes are on the crystal's structure and ground state.", "r²SCAN binds trivalent Yb too weakly, by about 0.6 eV for each Yb atom beyond its usual error, and divalent YbCl₂ by 0.4, in our tests against measurement. It also puts Yb's filled 4f levels too high, which narrows the gap of a compound of divalent Yb or closes it.", "r²SCAN can give a metal moments that are too large, or that the real one lacks, and can choose the wrong order."], "caution": "Some of these results are doubtful; see the notes after them.", "structure": {"cell": {"a": 3.562, "b": 4.468, "c": 5.877}, "sites": [["Yb", "2a", 0, 0, 0], ["Co", "2b", 0.5, 0, 0.387], ["C", "4e", 0.5, 0.1539, 0.6978]], "relaxed_in": "r²SCAN", "starting_structure": "a calculated one from the Materials Project"}, "values": {"resistivity_300K_microohm_cm": null}, "measured": ["The measured Néel temperature of its Yb atoms is 25.6 K, by magnetic susceptibility, on a polycrystal (Salamatin et al., arXiv:2003.11601, 2020)."], "ground_state": {"method": "r²SCAN", "program": "dft", "energy_above_hull_meV_per_atom": 0, "magnetic_order": "ferromagnetic"}, "notes_on_the_results": {"notes": ["No value is given. PBEsol loses or turns 70% of its moments, so the response would be of another state than the ground state's. Either state may be the real one.", "Its moments change by 92% with the smearing and k-points of the linear response, so they are too fragile for it. The run's numbers follow all the same. They may be far off.", "The DFT code relaxed the crystal again in PBEsol, starting from the ground state's magnetic order, where its volume is 2.2% smaller. The moments within its atoms' spheres are 69% below the ground state's, and its net moment is 0.31 μB per formula unit, against the ground state's 0.92. Linear response gave its harmonic phonons and their coupling to each spin's electrons, on a mesh that stands for a supercell 11 Å wide.", "With the spins held as they came out, the Boltzmann equation gives a perfect crystal 37.4 μΩ cm from phonons at 300 K, as the inverse of its mean conductivity. It is 68.3 in the plane of a and b, and 19.7 along c. The mean free path, weighted by the current, is 4.68 nm.", "Carriers, in PBEsol: those of the majority spin have a plasma energy of 1.88 eV and 0.27 states per eV per atom, with λ = 0.28 and λ_tr = 0.28. Those of the minority have a plasma energy of 1.44 eV and 0.79 states per eV per atom, with λ = 0.15 and λ_tr = 0.16. λ_tr counts each collision by how much it turns the current.", "By Ziman's formula, each spin's conductivity goes as its plasma energy squared over λ_tr. If only phonons scatter, and no collision flips a spin, the current's spin polarisation is then +2% in the mean over directions, and runs from −1% to +12% with the direction.", "By Drude's formula, the resistivity is scaled from the plasma energies on the Fermi surface's mesh to the converged ones. On half as many points along each axis of that mesh, it differs by up to 4%. For any spin that carries much of the current, the full mesh's density of states is within 3% of the converged one. The phonons' own mesh wasn't refined.", "Magnons and disorder of the spins are left out. They add to the resistivity and mix the two spins' currents, the more so the nearer the ordering temperature is, which isn't calculated here. PBEsol treats the f electrons of Yb as ordinary band electrons, which is wrong where they are nearly localised. Semilocal functionals put Yb's filled 4f levels too high, which makes metals of some of its compounds that are really insulators, and this may be one. Spin–orbit coupling, which mixes the spins, is left out too, and may matter with Yb.", "The remaining notes are on the crystal's structure and ground state.", "Spin–orbit coupling takes the ground state's density of states at the Fermi level from 0.44 to 0.57 per eV per atom."], "on_the_method": {"known_error": "It leaves out magnons and disorder of the spins, and in our tests it gave 0.24 to 0.79 times the measured resistivities of seven magnets that are ordered at 300 K, and Fe's current a polarisation of 21%, against 77% measured in a film (arXiv:2412.20531), but no crystal in those tests has f electrons among its bands. Those runs had passed the checks that this one failed."}}, "run_times": {"this_property": ["PBEsol single point (4 atoms, 180 k-points, spin-polarised): 6 s on 4 vCPUs (Intel Xeon).", "PBEsol relaxation (4 atoms, 800 k-points, spin-polarised, 6 steps): 28 s on 4 vCPUs (Intel Xeon).", "PBEsol relaxation (4 atoms, 4,500 k-points, spin-polarised, 5 steps): 22 s on 16 vCPUs (AMD EPYC).", "PBEsol DFPT electron–phonon coupling with its ground state and Boltzmann resistivity (4 atoms, 864 k-points, 32-point q-mesh, 10,976-point fine k- and q-mesh, spin-polarised): 48 min on 60 vCPUs (Intel Xeon).", "Together these used 48 vCPU-hours."]}}